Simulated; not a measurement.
{"formula": "Hf2Zr3Fe2", "space_group": "C2/m", "property": "Bader charges", "method": {"name": "r²SCAN, with Bader's analysis of the density", "program": "our DFT code", "known_error": "In our tests on over 100 crystals, our DFT code's and VASP's mean charges of an element differed by 0.01 e in the median, and by about 0.3 e at most, in perchlorates, where our DFT code's match a calculation with all the electrons."}, "notes": ["Sites are numbered by element in the order of the structure's list, and are given only where an element's atoms differ by 0.05 e or more.", "A Bader charge is not an oxidation state: in a salt it's usually smaller, and in an alloy it also counts how the atoms share the space.", "Our own script averages the atoms' charges, and gives any maximum of the density on a bond between two like atoms of a non-metal or metalloid to those atoms.", "Electrons between the atoms, as in an electride, count as an atom's unless the density has a maximum there.", "The values leave out spin–orbit coupling.", "The remaining notes are on the crystal's structure and ground state.", "r²SCAN puts the magnetic metals Cr, Fe and Co too low in energy beside many of their compounds, so one that has been made can seem unstable, most of all where that element is among its competing phases.", "r²SCAN can give a metal moments that are too large, or that the real one lacks, and can choose the wrong order."], "structure": {"cell": {"a": 10.977, "b": 3.282, "c": 8.351, "beta": 115.7}, "sites": [["Hf", "4i", 0.3354, 0, 0.1759], ["Zr", "2a", 0, 0, 0], ["Zr", "4i", 0.1124, 0, 0.4333], ["Fe", "4i", 0.3213, 0, 0.7589]], "relaxed_in": "r²SCAN", "starting_structure": "a calculated one from the Alexandria database"}, "values": {"mean_charges_e": {"Hf": 0.57, "Zr": 0.89, "Fe": -1.91}, "charges_of_unlike_sites_e": {"Zr1": 0.98, "Zr2": 0.85}, "mean_basin_volumes_Å3": {"Hf": 20.1, "Zr": 17.7, "Fe": 21.1}}, "ground_state": {"method": "r²SCAN", "program": "our DFT code", "energy_above_hull_meV_per_atom": 126, "magnetic_order": "antiferromagnetic"}, "run_times": {"this_property": ["Our DFT code, r²SCAN single point with Bader charges (7 atoms, 735 k-points, spin-polarised): 2.2 min on 16 vCPUs (AMD EPYC)."]}}